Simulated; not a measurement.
{"formula": "NaLi2VF6", "space_group": "R3", "property": "band gap", "method": {"name": "HSE06, without phonons or spin–orbit coupling", "program": "dft", "known_error": "In our tests on 44 magnetic insulators of 3d metals, HSE06 missed the measured gap, mostly an edge of absorption, by 0.7 eV on average, and was usually too wide."}, "notes": ["Excitations within a partly filled d shell can absorb light far below this gap.", "Coordinates of k are in the reciprocal axes of the conventional cell.", "The remaining notes are on the crystal's structure and ground state.", "r²SCAN+U can choose the wrong magnetic order, or give one to a crystal that really has none."], "caution": "The crystal's structure or ground state is in some doubt; see the notes after the results.", "values": {"band_gap_eV": 3.75, "gap_type": "direct", "valence_top_at": "zone-boundary point k = (0.5, 0, 0.5)", "conduction_bottom_at": "zone-boundary point k = (0.5, 0, 0.5)", "least_direct_gap_eV": 3.75, "sizes_of_the_largest_moments_within_atomic_spheres_μB": {"V": 1.55}}, "structure": {"cell": {"a": 5.168, "c": 14.201}, "sites": [["Na", "3a", 0, 0, 0], ["Li", "3a", 0, 0, 0.2083], ["Li", "3a", 0, 0, 0.7177], ["V", "3a", 0, 0, 0.5094], ["F", "9b", 0.0084, 0.3399, 0.107], ["F", "9b", 0.0579, 0.6975, 0.2627]], "relaxed_in": "r²SCAN+U (U = 1 eV on V)", "starting_structure": "a calculated one from the Alexandria database"}, "ground_state": {"method": "r²SCAN+U", "program": "dft", "energy_above_hull_meV_per_atom": 24, "band_gap_eV": 1.92, "magnetic_order": "ferromagnetic", "kind_of_order_is_decided_in_this_method": false}, "notes_on_the_results": {"notes": ["Both edges belong to the majority spin.", "The conduction bands are as low at Γ, to within 0.01 eV.", "The remaining notes are on the crystal's structure and ground state.", "The magnetic order is undecided, since the lowest states are too close to rank with confidence."]}, "run_times": {"this_property": ["HSE06 single point with band energies (10 atoms, 4×4×4 k-mesh, bands at 1 k-point, spin-polarised): 10 s on 16 vCPUs (AMD EPYC)."]}}